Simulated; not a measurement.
{"formula": "NaInUCl6", "space_group": "P-31c", "property": "orbital make-up of the electronic states", "method": {"name": "r²SCAN+U (U = 1 eV on uranium), with Löwdin's projections of the states", "program": "dft", "known_error": "We haven't tested it with a U on an f shell, and without a U another choice of orbitals often changes a share by 10 to 60% of itself, and typically moves a centre by 0.1 eV, or by 0.3 for an early metal's d and 0.7 for a metal's p."}, "notes": ["The DFT code projects the states on free atoms' orbitals, made orthogonal by Löwdin's method, and our own script averages over energy, so counts and shares are approximate.", "A shell's centre is the mean energy of the middle 80% of its filled states, over all its element's atoms, and its marks are the means around their 10% and 90% points. Its count includes its share of the bonds, so a formally empty shell has one too.", "Energies are from the valence-band top, and states are counted down to −12 eV, or −17 for In 5s, In 5p, U 6d and Cl 3p. A shell may have gaps between its marks, so its centre is a mean and needn't be a level. Weight in a distant band can pull a mark far out, and the centre too.", "The U lowers the filled states of the shell that it acts on and raises the empty ones, so these figures depend on its size.", "In reality the 5f states of U are much changed by spin–orbit coupling and by correlation, which are left out, so their figures are only a rough guide.", "The shares of the highest filled and the lowest empty state are means over any states that are degenerate with them. Those within 0.3 eV can differ, since a flatter band nearby can outweigh that state.", "The rest of the states lies in shells that aren't named, such as most elements' outer s, or in no orbital, as between the atoms. Most metals' empty p shells aren't projected on, so their neighbours' counts and shares take in part of that weight.", "The d shell of U is wide enough to take in part of the neighbours' states, so its weight in the filled states can be too high.", "These states are calculated without spin–orbit coupling, which would split In 5p.", "The remaining notes are on the crystal's structure and ground state.", "The ground state's moments on uranium are the spins alone, without the orbital moments that spin–orbit coupling brings. The real moments on uranium, and their order, may be quite different, or they may vanish.", "In our tests on UO₂, CeO₂ and CeF₃, the gap in r²SCAN+U was about 1 to 3 eV too narrow (against the measured gaps in Chen and Kaltsoyannis, J. Phys. Chem. C 126, 11426, 2022; Lukens et al., Chemical Science, 2023; and Itoh et al., Journal of Luminescence, 2009).", "With spin–orbit coupling a gap in r²SCAN+U is usually too narrow, so it needn't be nearer the real one than the gap without.", "r²SCAN+U can choose the wrong magnetic order, or give one to a crystal that really has none."], "caution": "The crystal's structure or ground state is in some doubt; see the notes after the results.", "values": {"filled_shells": {"In 5s": {"electrons_per_atom": 1.9, "centre_eV": -2.05, "lower_mark_eV": -4.5, "upper_mark_eV": -0.5}, "In 5p": {"electrons_per_atom": 0.6, "centre_eV": null, "lower_mark_eV": null, "upper_mark_eV": -2.5}, "U 6d": {"electrons_per_atom": 2.1, "centre_eV": null, "lower_mark_eV": null, "upper_mark_eV": -2.8}, "U 5f": {"electrons_per_atom": 2.7, "centre_eV": -1.14, "lower_mark_eV": -2.8, "upper_mark_eV": -0.3}, "Cl 3p": {"electrons_per_atom": 5.4, "centre_eV": -2.81, "lower_mark_eV": -3.9, "upper_mark_eV": -2.0}}, "shares_within_0.3_eV_of_the_valence_band_top_percent": {"U 5f": 50, "Cl 3p": 26, "In 5s": 21, "U 6d": 1, "the rest": 3}, "shares_within_0.3_eV_of_the_conduction_band_bottom_percent": {"U 5f": 86, "Cl 3p": 11, "In 5p": 1, "the rest": 2}, "shares_of_the_highest_filled_state_percent": {"Cl 3p": 37, "In 5s": 33, "U 5f": 30, "the rest": 1}, "shares_of_the_lowest_empty_state_percent": {"U 5f": 87, "Cl 3p": 9, "In 5p": 1, "the rest": 2}, "other_spins_edge_below_the_valence_band_top_eV": 0.3, "other_spins_edge_above_the_conduction_band_bottom_eV": 0.93, "top_and_bottom_have_opposite_spins": false}, "structure": {"cell": {"a": 7.091, "c": 13.426}, "sites": [["Na", "2c", "1/3", "2/3", 0.25], ["In", "2b", 0, 0, 0], ["U", "2d", "2/3", "1/3", 0.25], ["Cl", "12i", 0.0178, 0.3756, 0.6362]], "relaxed_in": "r²SCAN+U (U = 1 eV on uranium)", "starting_structure": "a calculated one from the Alexandria database"}, "ground_state": {"method": "r²SCAN+U", "program": "dft", "energy_above_hull_meV_per_atom": 58, "magnetic_order": "ferromagnetic", "kind_of_order_is_decided_in_this_method": false}, "notes_on_the_results": {"notes": ["Part of In 5p lies far down, among the s bands, which pull its lower mark down to −14.9 eV, and can pull its centre too, which comes out at −5.25 eV, so neither is given as a value.", "Part of U 6d lies far down, among the s bands, which pull its lower mark down to −15.1 eV, and can pull its centre too, which comes out at −5.58 eV, so neither is given as a value.", "The remaining notes are on the crystal's structure and ground state.", "The magnetic order is undecided, since the lowest states are too close to rank with confidence. The spins lie 7.1 Å or more apart and hardly couple, so they would be paramagnetic at all but the lowest temperatures.", "The gap depends on the order: in r²SCAN+U and on the same k-points, another state, with opposed spins and no net moment, has a gap that is 0.11 eV wider.", "The electrons with a U may settle in several states, and this is the lowest that a search found in this cell."]}, "run_times": {"this_property": ["r²SCAN+U single point with density of states (18 atoms, 48 k-points, 405-point k-mesh for the density of states, spin-polarised): 41 s on 16 vCPUs (AMD EPYC)."]}}